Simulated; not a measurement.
{"formula": "BaMo(PO4)2", "space_group": "C2/m", "property": "refractive index and optical absorption", "method": {"name": "r²SCAN+U by independent particles, moved to HSE06's gap, without excitons, local fields, phonons or spin–orbit coupling", "program": "dft", "known_error": "We have no test on magnets, and in our tests on 54 other crystals with direct gaps over 1.2 eV, it missed the refractive index measured below the gap by 3% on average."}, "notes": ["In a magnet one shift for all transitions is crude, and those within an ion's own shell, which colour many such crystals, are missing.", "The onsets share the error of HSE06's gap. In our one test on a magnet of a 4d or 5d metal HSE06's gap was about 2 eV wider than the measured one, and in 44 magnetic insulators of 3d metals it missed by 0.7 eV on average.", "The remaining notes are on the crystal's structure and ground state.", "The gap in r²SCAN+U may be too narrow, but a U on Mo or W can also open a gap in a crystal that is really a metal.", "r²SCAN+U can choose the wrong magnetic order, or give one to a crystal that really has none."], "caution": "Some of these results are doubtful; see the notes after them.", "structure": {"cell": {"a": 8.18, "b": 5.314, "c": 7.854, "beta": 95.15}, "sites": [["Ba", "2a", 0, 0, 0], ["Mo", "2c", 0, 0, 0.5], ["P", "4i", 0.3725, 0, 0.7104], ["O", "4i", 0.2378, 0, 0.5592], ["O", "4i", 0.3125, 0, 0.8868], ["O", "8j", 0.0218, 0.2619, 0.3102]], "relaxed_in": "r²SCAN+U (U = 2.7 eV on Mo)", "starting_structure": "a measured one from the Crystallography Open Database"}, "values": {"refractive_index_at_long_wavelengths": 1.81, "electronic_permittivity": 3.29, "refractive_index_at_589_nm": 1.86, "refractive_index_at_589_nm_by_polarisation": {"at 19° from b": 1.8, "at 23° from c": 1.82, "at 21° from a": 1.94}, "birefringence_at_long_wavelengths": 0.108, "birefringence_at_589_nm": 0.136, "abbe_number": null, "onset_of_direct_absorption_at_1_per_μm_eV": 3.35, "onset_above_band_gap_eV": 1.43, "onset_of_direct_absorption_at_10_per_μm_eV": 3.82, "direct_absorption_at_589_nm_per_μm": 0.57, "efficiency_of_an_ideal_solar_cell_0.5_μm_thick_by_direct_absorption_percent": 6.1}, "ground_state": {"method": "r²SCAN+U", "program": "dft", "energy_above_hull_meV_per_atom": 0, "magnetic_order": "antiferromagnetic"}, "notes_on_the_results": {"notes": ["Every transition is moved up by 0.37 eV, which makes the least direct gap 1.93 eV, as in HSE06. That is also its band gap, to within 0.02 eV.", "The transition across r²SCAN+U's least direct gap is forbidden or nearly so: its Kane energy 2|p|²/m is under 0.01 eV. No transition at that point up to 3.0 eV higher has a mean Kane energy of 1 eV.", "Direct absorption that is under 1 per μm, but can still matter in a thick piece, begins at the least direct gap of 1.93 eV.", "Some polarisation reaches 1 per μm at 1.97 eV, but from 2.60 to 3.31 eV none does, and only at 3.53 eV do they all.", "Up to 9 eV, the mean ε₂, smoothed, has peaks of 1.8 at 4.1 eV, 1.3 at 5.8 eV, 1.7 at 7.4 eV and 2.5 at 8.7 eV.", "Light of 589 nm lies above the direct gap, so the index there is the real part of a complex one, which we haven't tested and which can change fast with the wavelength. The mean index rises by 0.0157 from 656 to 486 nm, for an Abbe number of 54.4, which doesn't count, since the crystal absorbs at or near those wavelengths.", "Sunlight (AM1.5G) offers 16.5 mA/cm² above the band gap of 1.92 eV, of which a film 500 nm thick on a mirror, with no reflection at its front, absorbs 4.2. With only the radiative loss of a perfect absorber with that gap, a film's efficiency would be 6.1%.", "A weaker band lies below the main absorption, and the onset at 1 per μm may be either's.", "HSE06 can hold up moments and open a false gap in a compound of a 4d or 5d metal that is really a metal, as many ruthenates and molybdates are."]}, "run_times": {"this_property": ["HSE06 single point, 2 runs (24 atoms, 32 k-points, spin-polarised): 8.6 to 13 min each on 16 vCPUs.", "PBEsol+U single point, 2 runs (24 atoms, 12 k-points, spin-polarised): 10 to 15 s each on 4 vCPUs.", "PBEsol+U search for the lowest filling of the orbitals (24 atoms, 12 k-points, spin-polarised, light settings): 50 s on 4 vCPUs (AMD EPYC).", "r²SCAN+U single point with independent-particle optics, 2 runs (24 atoms, 120 k-points, spin-polarised): 63 s (1 k-point for the optics, 55 empty bands) and 30 min (93 empty bands) on 16 vCPUs (Intel Xeon).", "Together these used 14 vCPU-hours."]}}